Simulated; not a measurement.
{"formula": "CrCu4Sn", "space_group": "F-43m", "property": "plasma frequency and Fermi velocity", "method": {"name": "r²SCAN", "program": "The DFT code and BoltzTraP2 26.3.1", "known_error": "In our tests on 28 metals, its plasma frequencies missed the measured ones by 13% in the median and were mostly too high, most of all in the magnets Fe and FeSn, at 1.7 and 2.6 times the measured."}, "notes": ["BoltzTraP2 interpolated the bands from 220 irreducible k-points. The sums over the Fermi surface are at 300 K, without spin–orbit coupling. The plasma frequency is Drude's, unscreened. All electrons are taken to have one mean free path λ, which isn't calculated. Correlations that make electrons heavier are left out.", "These are the figures of the magnetic order that is given, and can change much with that order.", "The remaining notes are on the crystal's structure and ground state.", "r²SCAN puts the magnetic metals Cr, Fe and Co too low in energy beside many of their compounds, so one that has been made can seem unstable, most of all where that element is among its competing phases. r²SCAN puts grey tin, the reference for Sn, about 0.1 eV per atom too far below white tin, the metal (against the real difference in Mehl et al., arXiv:2010.07168). So a metal's formation energy can be about 0.1 eV too high for each Sn atom, as our fit to measured intermetallics also finds, with a wide scatter. That changes its energy above the hull only where elemental Sn is a competing phase.", "r²SCAN can give a metal moments that are too large, or that the real one lacks, and can choose the wrong order."], "structure": {"cell": {"a": 6.921}, "sites": [["Cr", "4a", 0, 0, 0], ["Cu", "16e", 0.6256, 0.6256, 0.6256], ["Sn", "4c", 0.25, 0.25, 0.25]], "relaxed_in": "r²SCAN", "starting_structure": "a calculated one from the Alexandria database"}, "values": {"plasma_frequency_eV": 3.43, "rms_fermi_velocity_1e5_m_per_s": 4.49, "resistivity_times_mean_free_path_1e-16_ohm_m2": 20.4, "spin_polarisation_of_current_percent": 70}, "ground_state": {"method": "r²SCAN", "program": "dft", "energy_above_hull_meV_per_atom": 34, "magnetic_order": "ferromagnetic"}, "notes_on_the_results": {"notes": ["The mean plasma frequency is 3.16 eV for the majority spin and 1.33 eV for the minority spin, which add in squares. In these sums the two spins have 0.27 and 0.04 states per eV and atom, with root-mean-square velocities of 4.43 and 4.82 × 10⁵ m/s. With one relaxation time, the current's spin polarisation is 70%, in favour of the majority spin."]}, "run_times": {"this_property": ["r²SCAN single point with band energies, 2 runs (6 atoms, 10×10×10 k-mesh, spin-polarised): 17 s (bands at 45 k-points) and 21 s (bands at 104 k-points) on 4 vCPUs (AMD EPYC).", "r²SCAN single point with band energies, 3 runs (6 atoms, 10×10×10 k-mesh, spin-polarised): from 12 s (bands at 220 k-points) to 17 s (bands at 320 k-points) on 16 vCPUs (AMD EPYC), summing to 45 s.", "BoltzTraP2, band interpolation and Boltzmann transport, 3 runs (6 atoms, 7 bands): from 12 s (220 irreducible k-points) to 15 s (104 irreducible k-points) on 4 vCPUs (AMD EPYC), summing to 41 s.", "Together these used 17 vCPU-minutes."]}}